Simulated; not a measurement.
{"formula": "FrFe(CO3)2", "space_group": "R-3", "property": "effective masses", "method": {"name": "r²SCAN+U without spin–orbit coupling or phonons, as the bare bands' conductivity masses, averaged over each edge's carriers at 300 K", "program": "The DFT code and BoltzTraP2 26.3.1"}, "notes": ["A carrier's mass is the harmonic mean over directions.", "The distance to the next band is the least at one k-point, among the states within 0.1 eV of the edge.", "The masses are averaged over magnetic domains.", "The moments are held in their order, which a real crystal may have lost at 300 K. Another order, even of nearly the same energy, can halve or double a heavy mass.", "Values are capped at 50 mₑ. A heavier mass is only rough, and the interpolation's noise can make it far too light.", "These masses can depend strongly on the U, and with the same U two codes differed by a quarter in one of our tests. Real carriers in such a crystal may hop as small polarons, which are left out.", "The remaining notes are on the crystal's structure and ground state.", "Nearly all the compounds of Fr from which the hull is built are copies of like elements' compounds, so a missing competing phase is likelier than usual.", "In our tests on oxides, the gap in r²SCAN with a U missed measured ones by 0.5 eV on average, and was about as often too wide as too narrow.", "r²SCAN+U can choose the wrong magnetic order, or give one to a crystal that really has none."], "caution": "Some of these results are doubtful; see the notes after them.", "structure": {"cell": {"a": 4.879, "c": 21.097}, "sites": [["Fr", "3a", 0, 0, 0], ["Fe", "3b", 0, 0, 0.5], ["C", "6c", 0, 0, 0.2196], ["O", "18f", 0.0453, 0.4389, 0.8883]], "relaxed_in": "r²SCAN+U (U = 2.5 eV on Fe)", "starting_structure": "a guess, made by putting other elements into a structure that a learned potential had relaxed, and scaling its cell"}, "values": {"electron_mass_mₑ": 7.4, "electron_masses_by_direction_mₑ": {"in the ab plane": 4.9, "along c": "over 50"}, "electron_density_of_states_mass_mₑ": 13, "effective_density_of_conduction_states_at_300_K_per_cm3": 1.1e+21, "distance_to_the_next_conduction_band_of_its_spin_eV": 0.04, "hole_mass_mₑ": 5.3, "hole_masses_by_direction_mₑ": {"in the ab plane": 3.6, "along c": "over 50"}, "hole_density_of_states_mass_mₑ": 7.1, "effective_density_of_valence_states_at_300_K_per_cm3": 4.7e+20, "distance_to_the_next_valence_band_of_its_spin_eV": 0.04}, "ground_state": {"method": "r²SCAN+U", "program": "dft", "energy_above_hull_meV_per_atom": 0, "magnetic_order": "antiferromagnetic"}, "notes_on_the_results": {"notes": ["Electrons: 4.93 mₑ in the ab plane and 1900 along c, with a harmonic mean of 7.39. Their density-of-states mass, with all bands and valleys, is 12.5 mₑ. At the edge's own wavevector, the next band of its spin lies 0.09 eV higher. Among the states within 0.1 eV of the edge, that vertical distance falls to about 0.04 eV.", "Holes: 3.60 mₑ in the ab plane and 68 along c, with a harmonic mean of 5.27. Their density-of-states mass, with all bands and valleys, is 7.08 mₑ. At the edge's own wavevector, the next band of its spin lies 0.11 eV lower. Among the states within 0.1 eV of the edge, that vertical distance falls to about 0.04 eV.", "The magnetic cell is twice as large as the crystal's primitive cell. That folds the bands, so the next band can be the same one, brought from another wavevector.", "The remaining notes are on the crystal's structure and ground state.", "A non-collinear magnetic order, of which none was calculated, is likely to be lower."], "on_the_method": {"known_error": "We have no test on magnets or on bands as narrow as its electrons' and holes', whose masses depend strongly on the functional and the U, and whose real carriers often hop as small polarons."}}, "run_times": {"this_property": ["r²SCAN+U single point with band energies, 4 runs (20 atoms, 128 k-points, spin-polarised): from 29 s (bands at 106 k-points) to 86 s (bands at 300 k-points) on 16 vCPUs, summing to 3.8 min.", "BoltzTraP2, band interpolation and Boltzmann transport (20 atoms, 14 bands, 366 irreducible k-points): 5 s on 4 vCPUs (AMD EPYC).", "Together these used 60 vCPU-minutes."]}}